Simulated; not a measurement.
{"formula": "CaRu2Al2B", "space_group": "P4/mmm", "property": "relaxed structure and formation energy", "method": {"name": "r²SCAN", "program": "dft", "known_error": "On alloys and other crystals with few anions or none in our tests, it missed measured formation enthalpies by 0.05 eV per atom and volumes by 1.5% on average. Its competing phases and elements may have used any of our builds. Put on one zero, their energies agreed within 0.13 meV per atom in nine of ten, but about one magnetic run in fifty ended in another state."}, "notes": ["A learned potential took the relaxation's first steps, and DFT finished it. No distortion of lower symmetry was looked for, except any that an order of spins or orbitals brings, so the crystal may be unstable against one.", "The hull is built from a list of measured and predicted phases of these elements, in the same method. Most of those were relaxed by a learned potential and then loosely by DFT, which in a few left the potential's cell as it was.", "In our tests the cohesive energies of 22 transition metals missed by 0.4 eV per atom on average, and a compound carries its elements' errors in proportion.", "The states at the Fermi level are averaged over about 0.1 eV.", "Our list of phases has no other structure of this formula, so none was compared."], "structure": {"cell": {"a": 4.193, "c": 5.517}, "sites": [["Ca", "1a", 0, 0, 0], ["Ru", "2e", 0, 0.5, 0.5], ["Al", "2h", 0.5, 0.5, 0.2453], ["B", "1b", 0, 0, 0.5]], "relaxed_in": "r²SCAN", "before_relaxation": {"source": "a calculated one, made by putting other elements into a structure from the Materials Project or the Crystallography Open Database and relaxing it with the learned potential PET-OMat", "space_group": "P4/mmm", "cell": {"a": 4.215, "c": 5.547}, "sites": [["Ca", "1a", 0, 0, 0], ["Ru", "2e", 0, 0.5, 0.5], ["Al", "2h", 0.5, 0.5, 0.2442], ["B", "1b", 0, 0, 0.5]]}}, "values": {"formation_energy_eV_per_atom": -0.548, "energy_above_hull_meV_per_atom": 38, "cohesive_energy_eV_per_atom": 5.22, "band_gap_eV": 0.0, "states_at_fermi_level_per_eV_per_atom": 0.36, "unenhanced_sommerfeld_coefficient_mJ_per_K2_per_mol_of_atoms": 0.84, "density_g_per_cm3": 5.26, "volume_Å3_per_atom": 16.16, "magnetic_order": "none", "dimensions_of_bonding": 3, "is_polar": false, "nearest_neighbours_Å": {"Ru–B": 2.1, "Ru–Al": 2.52, "Ca–B": 2.76}, "neighbours": {"Ca": "2 B at 2.76 Å (180° apart), 8 Al at 3.26 Å and 8 Ru at 3.46 Å", "Ru": "2 B at 2.10 Å (180° apart), 4 Al at 2.52 Å, 4 Ru at 2.96 Å and 4 Ca at 3.46 Å", "Al": "4 Ru at 2.52 Å, 2 Al at 2.71 and 2.81 Å and 4 Ca at 3.26 Å", "B": "4 Ru at 2.10 Å and 2 Ca at 2.76 Å [BRu₄Ca₂ octahedron]"}, "lowest_mixture_of_other_formulas": [{"formula": "Ru2Al3", "space_group": "I4/mmm", "share_of_atoms": 0.5, "formation_energy_eV_per_atom": -0.766, "structure_is_from": "the Materials Project"}, {"formula": "Ca2Ru3B5", "space_group": "C2", "share_of_atoms": 0.333, "formation_energy_eV_per_atom": -0.466, "structure_is_by_analogy": true}, {"formula": "Ca", "share_of_atoms": 0.1}, {"formula": "RuAl", "space_group": "Pm-3m", "share_of_atoms": 0.067, "formation_energy_eV_per_atom": -0.712, "structure_is_from": "the Materials Project"}], "energy_above_that_mixture_meV_per_atom": 38}, "notes_on_the_results": {"notes": ["The formation energy is relative to fcc Ca, hcp Ru, fcc Al and α-rhombohedral B.", "No lower state came from starting with parallel or opposed spins."]}, "run_times": {"relaxation_and_ground_state": ["The learned potential PET-MAD, first guess at the structure, which DFT may not use (6 atoms): 14 s on 4 vCPUs (Intel Xeon).", "r²SCAN single point, 13 runs: from 5 s (6 atoms, 360 k-points, light settings) to 19 s (12 atoms, 180 k-points, spin-polarised, light settings) on 4 vCPUs (AMD EPYC), summing to 2.1 min.", "r²SCAN relaxation (6 atoms, 392 k-points, 5 steps): 10 s on 4 vCPUs (AMD EPYC).", "r²SCAN single point with band energies (6 atoms, 490 k-points, bands at 205 k-points): 8 s on 4 vCPUs (AMD EPYC).", "Together these used 11 vCPU-minutes."]}}